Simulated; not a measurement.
{"formula": "Nb6GaSn", "space_group": "Amm2", "property": "electric field gradients and quadrupole couplings", "method": {"name": "r²SCAN", "program": "dft", "known_error": "In our tests on 74 crystals, 83 quadrupole couplings of various elements lay typically 10% from the measured ones, and within 25% four times in five, though small ones can be far off."}, "notes": ["The gradients are for atoms at rest. Vzz is the tensor's principal value of largest size. A coupling is the size of eQVzz/h, for the isotope's tabulated quadrupole moment Q (Stone, IAEA, INDC(NDS)-0833, 2021). A site's number counts its element's sites in the structure's order.", "Spin–orbit coupling is left out, which can move the gradients at and beside Sn. In our tests it moved some heavy elements' by next to nothing, and Bi's in Bi₂Se₃ by over half."], "caution": "Some of these results are doubtful; see the notes after them.", "values": {"sites": {"Nb1": {"Vzz_1e21_V_per_m2": 1.0, "asymmetry": 0.22, "isotope": "93Nb", "quadrupole_coupling_size_MHz": 7.74, "highest_NQR_line_MHz": 1.28}, "Nb2": {"Vzz_1e21_V_per_m2": 4.71, "asymmetry": 0.62, "isotope": "93Nb", "quadrupole_coupling_size_MHz": 36.4, "highest_NQR_line_MHz": 5.88}, "Nb3": {"Vzz_1e21_V_per_m2": 6.3, "asymmetry": 0.92, "isotope": "93Nb", "quadrupole_coupling_size_MHz": 48.8, "highest_NQR_line_MHz": 7.54}, "Nb4": {"Vzz_1e21_V_per_m2": 6.45, "asymmetry": 0.69, "isotope": "93Nb", "quadrupole_coupling_size_MHz": 49.9, "highest_NQR_line_MHz": 7.99}, "Ga": {"Vzz_1e21_V_per_m2": 1.77, "asymmetry": 0.05, "Vzz_axis": "along c", "isotope": "69Ga", "quadrupole_coupling_size_MHz": 7.32, "highest_NQR_line_MHz": 3.66}, "Sn": {"Vzz_1e21_V_per_m2": -0.99, "asymmetry": 0.56}}}, "structure": {"cell": {"a": 4.764, "b": 6.25, "c": 9.674}, "sites": [["Nb", "2a", 0, 0, 0], ["Nb", "2b", 0.5, 0, 0.2644], ["Nb", "4d", 0, 0.2455, 0.2394], ["Nb", "4e", 0.5, 0.2381, 0.527], ["Ga", "2a", 0, 0, 0.4804], ["Sn", "2b", 0.5, 0, 0.788]], "relaxed_in": "r²SCAN", "starting_structure": "a calculated one from the Alexandria database"}, "ground_state": {"method": "r²SCAN", "program": "dft", "energy_above_hull_meV_per_atom": 43, "magnetic_order": "none"}, "notes_on_the_results": {"notes": ["By Löwdin's projections, Ga's p orbital along the axis of Vzz holds 0.82 electrons, and the two across it 0.88 each on average. These counts move charge from anions to cations, so they compare only between sites with like neighbours, and to about 0.03 electron. In our tests an imbalance of under 0.2 electron followed the gradient poorly.", "At Nb1, Nb2, Nb3, Nb4 and Sn, a coarser mesh of k-points may change the gradient by up to a quarter, or by 0.04 × 10²¹ V/m² where it is small.", "Where the asymmetry is near 1, Vzz's sign and axis say little."]}, "run_times": {"this_property": ["r²SCAN single point with electric field gradients, 2 runs (8 atoms): 12 s (1,408 k-points) and 21 s (2,592 k-points) on 16 vCPUs (AMD EPYC).", "r²SCAN single point (8 atoms, 672 k-points): 37 s on 4 vCPUs (AMD EPYC).", "Together these used 11 vCPU-minutes."]}}